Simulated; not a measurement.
{"formula": "FeSi2", "space_group": "Cmce", "property": "sound speeds, the Debye temperature, and rough estimates of the thermal conductivity", "method": {"name": "Christoffel's equation for sound, starting from the crystal as relaxed in r²SCAN+D4", "program": "dft", "run_in": "r²SCAN+D4", "by_quantity": ["Debye temperature, longitudinal speed of sound, transverse speed of sound: r²SCAN+D4, from the elastic constants"], "in_general": "The elastic constants, from strained cells in the ground state's own method, give the speeds and the Debye temperature. Cahill's model gives the conductivity of a glass, and Slack's formula a rough one for the crystal, with no scattering calculated and the anharmonicity guessed from Poisson's ratio. In our test on 51 measured crystals, with r²SCAN's elastic constants, Slack's was typically off by a factor of 2.6, either way. The ground state's own program gives the stresses. Our own scripts fit the elastic constants to them, and apply the published formulas."}, "structure": {"cell": {"a": 9.779, "b": 7.684, "c": 7.731}, "sites": [["Fe", "8d", 0.2166, 0, 0], ["Fe", "8f", 0, 0.1929, 0.1876], ["Si", "16g", 0.1267, 0.0446, 0.7268], ["Si", "16g", 0.1283, 0.2264, 0.4503]], "relaxed_in": "r²SCAN+D4", "starting_structure": "a measured one from the Crystallography Open Database"}, "values": {"longitudinal_sound_speed_of_a_polycrystal_in_km/s": 8.87, "shear_sound_speed_of_a_polycrystal_in_km/s": 5.43, "Debye_mean_of_the_sound_speeds_in_km/s": 5.99, "highest_sound_speed_in_any_direction_in_km/s": 9.17, "lowest_sound_speed_in_any_direction_in_km/s": 5.27, "acoustic_impedance_of_a_polycrystal_in_MRayl": 45.5, "Debye_temperature_from_the_elastic_constants_in_K": 777, "least_lattice_thermal_conductivity_at_300_K_by_Cahill's_model_in_W/(m_K)": 1.48, "lattice_thermal_conductivity_at_300_K_by_Slack's_formula_in_W/(m_K)": 31.8}, "notes_on_the_results": {"notes": ["Sound, from the elastic constants by the DFT code's r²SCAN+D4: in a polycrystal 8.87 km/s lengthwise and 5.43 in shear, from a bulk modulus of 202 GPa, a shear modulus of 151 GPa and a density of 5.12 g/cm³. Its acoustic impedance is 45.5 MRayl.", "The three waves' speeds in km/s are 8.59, 5.35 and 5.27 along a; 9.14, 5.54 and 5.35 along b; 9.07, 5.54 and 5.27 along c. Over all directions they range from 5.27 to 9.17.", "Debye temperature: 777 K, from a mean speed of 5.99 km/s, which is over the single crystal's directions and weights the slowest waves most.", "Cahill's model gives 1.48 W/(m K) at 300 K for the conductivity that its lattice would have as a glass, which is roughly the least that it could have.", "Slack's formula gives 32 W/(m K) at 300 K, for 24 atoms in the primitive cell and a Grüneisen parameter of 1.29, which is only guessed from Poisson's ratio, 0.20. No scattering of phonons was calculated.", "A scan of these strained cells with the program dftd4 found no sharp step in D4."]}, "run_times": {"this_calculation": ["r²SCAN+D4 relaxation in a fixed cell for the elastic constants, 7 runs (24 atoms, 192 k-points): from 21 s to 85 s (both of those: 4 steps) on 16 vCPUs, summing to 5.9 min.", "dftd4, D4 dispersion coefficients under strain (24 atoms): 1 s on 4 vCPUs (AMD EPYC).", "Together these used 94 vCPU-minutes."]}}